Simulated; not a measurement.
{"formula": "Cs2AmO4", "space_group": "I4/mmm", "property": "magnetic ground state among collinear orders", "method": {"name": "r²SCAN", "program": "dft", "known_error": "On compounds of Ce, Yb and the actinides in our tests, it told rightly whether a magnet has a net moment or is an antiferromagnet in 29 of 41, and gave moments to 30 of 43 that have no magnetic order."}, "notes": ["The moments are spins alone, and a site's is that within a sphere whose radius is about 0.4 of its atom's shortest bond.", "A label such as O1 counts that element's sites, in the structure's order.", "The values with spin–orbit coupling rest on a further run, with no atom moved and the spins started along c. All the others leave it out.", "Rough estimates, from structures that learned potentials relaxed, put some other structures of this formula higher, and DFT didn't calculate them.", "Nearly all the compounds of Am from which the hull is built are copies of like elements' compounds, so a missing competing phase is likelier than usual.", "A partly filled 5f shell has several states in r²SCAN, and a calculation can end in one that is up to 0.1 eV per atom above the lowest, with another gap and another ranking of the magnetic orders. In our tests against measurement, r²SCAN bound trivalent americium too weakly, by about 0.8 eV for each Am atom, and tetravalent by 0.4. So it can make americium divalent where it really isn't.", "The moments on americium are the spins alone, without the orbital moment, which opposes the spin and is usually as large or larger. The real moments on americium, and their order, may be quite different, or they may vanish.", "The fillings of the 5f orbitals in these states weren't compared, so some of the difference between them may not be a coupling of the spins.", "r²SCAN puts the filled 5f levels of americium too high and the empty ones too low, so the real gap may be much wider than r²SCAN's, as it was by 1.5 to 2 eV in our tests of three dioxides."], "caution": "Some of these results are doubtful; see the notes after them.", "values": {"magnetic_order": "antiferromagnetic", "kind_of_order_is_decided_in_this_method": true, "net_moment_μB_per_formula_unit": 0.0, "site_moments_μB": {"Am": [2.89, -2.89], "O1": [0.13, -0.13, 0.0], "O2": [0.18, -0.18]}, "with_spin_orbit": {"sizes_of_spin_moments_μB": {"Am": 2.7, "O": {"from": 0.0, "to": 0.15}}}, "without_it_on_the_same_k_points": {"sizes_of_spin_moments_μB": {"Am": 2.89, "O": {"from": 0.0, "to": 0.18}}}, "list_of_orders": [{"order": "the ground state's order (spins opposed in half of the Am–Am pairs at 4.40 Å and half at 8.02 Å)", "energy_meV_per_magnetic_atom": -21}, {"order": "spins opposed in all of the Am–Am pairs at 4.40 Å and half at 8.02 Å", "energy_meV_per_magnetic_atom": -0.8}, {"order": "spins opposed in none of the Am–Am pairs at 4.40 Å and all at 8.02 Å", "energy_meV_per_magnetic_atom": 0.0}, {"order": "parallel spins", "energy_meV_per_magnetic_atom": 0}]}, "structure": {"cell": {"a": 4.406, "c": 14.743}, "sites": [["Cs", "4e", 0, 0, 0.3496], ["Am", "2a", 0, 0, 0], ["O", "4c", 0, 0.5, 0], ["O", "4e", 0, 0, 0.1269]], "relaxed_in": "r²SCAN", "starting_structure": "a guess, made by putting other elements into another crystal's structure, with its cell estimated from like compounds, by learned potentials and a fit to DFT's volumes"}, "ground_state": {"method": "r²SCAN", "program": "dft", "energy_above_hull_meV_per_atom": 0}, "notes_on_the_results": {"notes": ["By their coarse meshes of k-points, the list's energies can be several meV off.", "Spins are opposed in half of the Am–Am pairs at 4.41 Å and in all at 6.23 Å. The spins form alternating (101) layers, 4.2 Å apart. The pairs that O bridges at over 140° are Am–O–Am at 4.41 Å (180°), half opposed.", "This is the lowest state found from four collinear starts. The list's distances and energies, per Am, are from rougher runs with fewer k-points, on the structure relaxed from parallel spins. With the two compared states relaxed and with the full k-points, this state lies 25 meV per Am below parallel spins. In the list, the states at 0.0 and 0 are metals."]}}